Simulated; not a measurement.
{"formula": "PbTe", "space_group": "Fm-3m", "property": "band gap", "method": {"name": "HSE06, without phonons or spin–orbit coupling, but for the values that name the coupling", "program": "dft", "known_error": "In our tests on 56 compounds of Tl, Pb or Bi, HSE06 without spin–orbit coupling missed the measured gap by 0.5 eV on average, and was usually too wide."}, "notes": ["The change that spin–orbit coupling makes to the gap is from HSE06 made self-consistent with it.", "The gap with the coupling is the one to compare with measurement.", "In our tests on 16 gaps under 4 eV, HSE06 with the coupling was 0.2 eV narrower than measured on average, and it can be 1 eV narrower in an ionic crystal.", "The remaining notes are on the crystal's structure and ground state.", "The ground state's two gaps alone don't show whether spin–orbit coupling has inverted the bands."], "caution": "Some of these results are doubtful; see the notes after them.", "structure": {"cell": {"a": 6.49}, "sites": [["Pb", "4a", 0, 0, 0], ["Te", "4b", 0.5, 0.5, 0.5]], "relaxed_in": "r²SCAN+rVV10", "starting_structure": "a calculated one from the Materials Project"}, "values": {"band_gap_eV": 1.15, "gap_type": "direct", "valence_top_at": "L", "conduction_bottom_at": "L", "least_direct_gap_eV": 1.15, "band_gap_with_spin_orbit_eV": 0.19, "least_direct_gap_with_spin_orbit_eV": 0.19}, "measured": ["The measured band gap is 0.19 eV, at 4 K, taken here to be of the form with space group Fm-3m (quoted by Romero et al., arXiv:0808.3152, 2008).", "A measured gap includes the effects of vibrations and of spin–orbit coupling, which usually narrow it, and an optical one is lower again by the exciton's binding. Where the gap is indirect, a value that isn't said to be direct or indirect may be the lowest direct gap.", "Measured: band gap 0.29 eV (bulk).", "Measured: band gap 0.31 eV (cubic, 298 K).", "Measured: band gap 0.3 eV (rock-salt).", "Measured: smallest direct gap 0.32 eV (rocksalt, 300 K, direct).", "Measured: smallest direct gap 0.32 eV (rocksalt, 300 K)."], "ground_state": {"method": "r²SCAN+rVV10", "program": "dft", "energy_above_hull_meV_per_atom": 0, "band_gap_eV": 1.02, "band_gap_with_spin_orbit_eV": 0.09, "magnetic_order": "none"}, "notes_on_the_results": {"notes": ["In so narrow a gap the coupling may have inverted the bands, which this calculation doesn't check.", "The remaining notes are on the crystal's structure and ground state.", "The crystal's relaxation began in space group Pnma with 8 atoms in the primitive cell, and ended within 0.03 Å of the higher symmetry of space group Fm-3m."]}, "run_times": {"this_property": ["HSE06 single point with band energies (2 atoms, 6×6×6 k-mesh, bands at 1 k-point): 6 s on 16 vCPUs (AMD EPYC).", "HSE06+SOC single point (2 atoms, 6×6×6 k-mesh): 27 s on 16 vCPUs (Intel Xeon).", "HSE06+SOC single point with band energies, 4 runs (2 atoms, 6×6×6 k-mesh): from 37 s (bands at 3 k-points) to 1.9 min (bands at 4 k-points) on 16 vCPUs, summing to 4.8 min.", "Together these used 86 vCPU-minutes."]}}